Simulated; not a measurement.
{"step": "cyclo[C(CH2CH3)CCHCHCH]* → cyclo[C(CHCH3)CCHCHCH]* + H*", "face": "Ru(10-15)", "about": "Part of a network of reactions for the thermal atomic layer deposition of Ru on itself. The slab was cut from the crystal at rev-vdW-DF2's lattice (a = 2.711, c = 4.276 Å), and is 7.2 Å thick, with its lowest 50% of atoms held. It has narrow (0001) terraces, between steps of both close-packed sorts. In rev-vdW-DF2's tests of this slab with Cl, CO and an adatom, a finer k-mesh than the energies' moved an energy of adsorption by up to 0.01 eV (0.6%), a wider cell (where the site was the same) by 0.01 eV (0.6%), and more held layers by 0.13 eV (7.0%), where the percentages are of those energies' mean size.", "method": "Plane-wave PAW DFT in our DFT code. rev-vdW-DF2 made the structures and vibrations, from starts that learned potentials proposed, and r²SCAN+rVV10, optB88-vdW and RPBE are single points on those structures. optB88-vdW is close kin to rev-vdW-DF2, so their agreement shows little, and RPBE has no dispersion, so it binds large fragments too weakly. A star marks what is adsorbed. Each fragment is alone in its cell on a clean face, where a film that grows is crowded and rough. Energies are electronic, with no zero-point energy unless they say so. The slab is Ru80, with its lowest 40 atoms held, in a cell of 1.35 nm² by 25 Å, with a dipole correction. Its k-mesh is 2×2 shifted for structures and 3×3 for energies, which are extrapolated from a Gaussian smearing of 0.2 eV. Each energy had a search for lower electronic states. rev-vdW-DF2's also tested for a magnet, and the other methods have spin only where it found one. Wavenumbers are with the slab held still, so by the reduced mass the stretch of a bond to one of its atoms is too low, by up to about half where that atom is much the lighter. Reactants and products are each at their lowest found, and apart, from runs that aren't among those timed here. Atoms count as bonded within 1.22 times the sum of their covalent radii plus 0.1 Å, and hollows of different stacking aren't told apart.", "search": "The learned potential PET-MAD began 18 scans and 40 guesses with the bonds half made, and refined the lowest, which it also tried at 24 other places. Another learned potential climbed from 32 copies of the lowest tops. DFT tried 4 of the lowest paths, and a lower one may exist. Moves between sites and conformers are taken to be faster than the step. One calculator jumped between all these structures, which is the likely cause of any warning on its trajectory's energy.", "known_errors": ["Against 15 barriers of small molecules on Ru, Rh, Ir and NiAl, derived from measurements (three are those of functionals that match molecular beams, one of them RPBE), the mean absolute error was 0.41 eV (46% of the mean size) in rev-vdW-DF2, 0.50 (55%) in r²SCAN+rVV10, 0.35 (39%) in optB88-vdW and 0.16 (18%) in RPBE. On average rev-vdW-DF2 put the 7 from the gas 0.56 eV (77%) too low, the 5 splittings on the surface 0.29 eV (31%) too low and the 3 recombinations 0.28 eV (22%) too high. In rev-vdW-DF2, 29 differences between them of over 0.2 eV (0.87 on average) were 58% off, and 86% had the right sign. So rev-vdW-DF2 missed our pass mark (0.2 eV and 25%, with differences under 50% off and 85% right in sign). RPBE met it. Trends between faces are barely tested. No measured case had a halogen, a precursor or a large ligand, or was on Mo or a silicide.", "A random 162 steps were searched again on PET-MAD alone, about three times as hard and from another seed. In rev-vdW-DF2 its top was over 0.1 eV lower (about 14% of a typical barrier) in 24, and that much higher in 11. Only 10 of the lower ones were converged saddles that lead to the products, and those were at most 0.5 eV lower.", "As a test of the program alone, VASP made r²SCAN+rVV10 single points on the same structures for 1099 steps of smaller fragments without spin. Its barriers differed from our DFT code's by a mean 0.004 eV (0.6% of their mean size), and by at most 0.03."], "outcome": "The top is a saddle that was converged on DFT's forces, with a negative curvature along its mode. DFT relaxations from its two sides gave the structures before and after it. Those could stop at 0.05 eV/Å, so either may be a shelf and no true minimum.", "top_above_the_reactants_eV": {"rev-vdW-DF2": 0.44, "r²SCAN+rVV10": 0.49, "optB88-vdW": 0.51, "RPBE": 0.52, "range": "0.08 eV, 16% of their mean size (0.07 eV without RPBE)"}, "reaction_energy_eV": {"rev-vdW-DF2": -0.33, "r²SCAN+rVV10": -0.35, "optB88-vdW": -0.29, "RPBE": -0.22, "range": "0.13 eV, 44% of their mean size (0.06 eV without RPBE)", "signs": "agree"}, "rates": {"about": "By transition-state theory, at kT/h over the highest in free energy of the top and the two sides, with no tunnelling, diffusion or count of equivalent paths. Where two fragments meet, a constant is per site, and is to be multiplied by both coverages. The adsorbate's atoms vibrate harmonically on a rigid slab, with imaginary modes and those under 50 cm⁻¹ raised to that, which understates the entropy of what is loosely bound.", "°C": [200, 300, 400], "forward": {"rev-vdW-DF2_zero_point_change_to_the_top_eV": -0.14, "rev-vdW-DF2_prefactor_over_the_top_at_300_°C_per_s": "3.7e+12", "log10_rate_constant_per_s": {"rev-vdW-DF2": [9.3, 9.9, 10.4], "r²SCAN+rVV10": [8.8, 9.5, 10.0], "optB88-vdW": [8.5, 9.2, 9.8], "RPBE": [8.4, 9.2, 9.8], "range": [0.9, 0.7, 0.6], "range_without_RPBE": [0.8, 0.7, 0.6]}}, "backward": {"rev-vdW-DF2_zero_point_change_to_the_top_eV": 0.0, "rev-vdW-DF2_prefactor_over_the_top_at_300_°C_per_s": "7.3e+12", "log10_rate_constant_per_s": {"rev-vdW-DF2": [4.7, 6.1, 7.2], "r²SCAN+rVV10": [3.9, 5.5, 6.6], "optB88-vdW": [4.3, 5.8, 6.9], "RPBE": [5.0, 6.4, 7.4], "range": [1.1, 0.9, 0.8], "range_without_RPBE": [0.8, 0.6, 0.6]}}}, "in_rev-vdW-DF2": {"apart": {"cyclo[C(CH2CH3)CCHCHCH]*": "C to 2 Ru (×2); C to 3 Ru; C to 1 Ru (×2)", "cyclo[C(CHCH3)CCHCHCH]*": "C to 1 Ru (×4); C to 3 Ru; C to 2 Ru", "H*": "H to 2 Ru"}, "along_the_path": {"before": {"eV_against_the_top_on_the_structures_mesh": -0.41, "parting_C5–H6_Å": 1.12, "bonded": "C to 2 Ru (×2); C to 3 Ru; C to 1 Ru (×2)"}, "top": {"eV_against_the_top_on_the_structures_mesh": 0.0, "parting_C5–H6_Å": 1.55, "bonded": "C to 1 Ru (×4); H to 1 Ru; C to 3 Ru; C to 2 Ru"}, "after": {"eV_against_the_top_on_the_structures_mesh": -0.4, "parting_C5–H6_Å": 2.33, "bonded": "C to 1 Ru (×4); H to 3 Ru; C to 3 Ru; C to 2 Ru"}}, "at_the_top": {"bonds_to_the_slab_Å": {"C5–Ru(s)": [2.36], "H6–Ru(s)": [1.73], "C8–Ru(s)": [2.38], "C9–Ru(s)": [2.01, 2.4, 2.45], "C10–Ru(s)": [2.4, 2.42], "C12–Ru(s)": [2.19], "C14–Ru(s)": [2.13]}, "own_bonds_Å": {"C1–C5": 1.52, "C5–C8": 1.48, "C8–C9": 1.47, "C9–C10": 1.48, "C10–C12": 1.46, "C8–C14": 1.47, "C12–C14": 1.47}, "bader_charge_e": -0.8, "bader_charges_e": {"C1": 0.03, "C5": -0.1, "C8": -0.1, "C9": -0.3, "C10": -0.17, "C12": -0.15, "C14": -0.15}, "work_function_eV": {"clean": 4.87, "with_it": 4.34}, "d_band_centre_of_the_bonded_atoms_when_clean_eV": -1.46, "largest_move_of_a_slab_atom_Å": 0.12, "wavenumbers_cm-1": "869i 96 111 208 228 236 253 269 288 363 405 458 508 556 566 651 707 742 758 821 837 873 944 962 992 1019 1027 1067 1141 1162 1226 1256 1275 1315 1344 1407 1421 1618 2814 2914 2951 3005 3032 3048 3072", "structure_Å": "C1 0.00 0.00 2.22; H2 0.88 0.54 1.81; H3 0.28 -0.43 3.20; H4 -0.79 0.75 2.37; C5 -0.47 -1.09 1.28; H6 -0.59 0.00 0.18; H7 -1.40 -1.55 1.65; C8 0.52 -2.14 0.94; C9 0.10 -3.46 0.44; C10 1.08 -4.45 0.92; H11 0.78 -5.46 1.21; C12 2.13 -3.73 1.62; H13 2.71 -4.18 2.44; C14 1.82 -2.30 1.60; H15 2.14 -1.64 2.42; Ru(s) -1.74 -0.94 -0.71; Ru(s) 0.61 -2.06 -1.45; Ru(s) 0.90 -4.77 -1.47; Ru(s) -1.55 -3.69 -0.70; Ru(s) 3.25 -4.49 -0.10; Ru(s) 2.98 -1.81 -0.11"}}, "run_times": ["a search for a fragment's poses with the learned potential PET-MAD (95 atoms): 699 s on 16 vCPUs (Intel Xeon).", "a search for a step's saddles with the learned potential PET-MAD (95 atoms): 507 s on 16 vCPUs (Intel Xeon).", "rev-vdW-DF2 search for a saddle and its ends in our DFT code, with the learned potential PET-MAD choosing the steps, 2 runs (95 atoms): 576 to 1,678 s each on 16 vCPUs (AMD EPYC, Intel Xeon).", "rev-vdW-DF2 relaxation of a slab in our DFT code (80 atoms): 45 s on 16 vCPUs (AMD EPYC).", "rev-vdW-DF2 single point on a slab in our DFT code, with a search for lower electronic states, 3 runs (80 to 95 atoms): 31 to 460 s each on 16 vCPUs (AMD EPYC).", "r²SCAN+rVV10 single point on a slab in our DFT code, with a search for lower electronic states, 2 runs (80 to 95 atoms): 170 to 257 s each on 16 vCPUs (AMD EPYC).", "optB88-vdW single point on a slab in our DFT code, with a search for lower electronic states, 2 runs (80 to 95 atoms): 45 to 101 s each on 16 vCPUs (AMD EPYC, Intel Xeon).", "RPBE single point on a slab in our DFT code, with a search for lower electronic states, 2 runs (80 to 95 atoms): 39 to 53 s each on 16 vCPUs (AMD EPYC).", "searches for saddles and their ends with a learned potential, and not DFT (95 atoms): 23 s on one shared H100.", "rev-vdW-DF2 force constants of an adsorbate by finite differences in our DFT code, 3 runs (95 atoms): 632 to 1,074 s each on 16 vCPUs (AMD EPYC, Intel Xeon)."]}